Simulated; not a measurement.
{"formula": "CrSnVO6", "space_group": "P4_2nm", "property": "infrared spectrum", "method": {"name": "r²SCAN+U (U = 1 eV on Cr and 1 eV on V), from the harmonic vibrations at Γ and the Born charges, with those charges from Berry phases, and with the electronic permittivity in HSE06", "program": "dft", "known_error": "In our tests of r²SCAN on 200 measured infrared and Raman lines of 41 crystals, half of the frequencies were within 1.6% and nine in ten within 7%, soft ones worst, but no intensity was compared with a measurement; none of those tests was on a magnet."}, "notes": ["In our tests HSE06's electronic permittivity was 5% below the measured one in MnO, and 7 to 25% below PBEsol+U's in four oxides.", "By symmetry, the optical modes are 3B1 + 9B2, seen in Raman spectra alone; 8A1 + 14E, seen in both Raman and infrared spectra; and 3A2, seen in neither.", "Only a few kinds of bond are examined in naming a mode's motion, so it may also stretch others.", "The lines are at their harmonic, transverse frequencies. Stability away from Γ wasn't calculated. Intensities are areas, averaged over directions and for a mole of the formula as it's written. A relative one has the largest as 100, and is null where symmetry forbids the line. Brackets give the direction of the field that is absorbed. Only the main shares of the kinetic energy are given.", "The values leave out spin–orbit coupling.", "The remaining notes are on the crystal's structure and ground state.", "In our tests on oxides, the gap in r²SCAN with a U missed measured ones by 0.5 eV on average, and was about as often too wide as too narrow.", "r²SCAN+U can choose the wrong magnetic order, or give one to a crystal that really has none."], "structure": {"cell": {"a": 4.593, "c": 8.989}, "sites": [["Cr", "2a", 0, 0, 0], ["Sn", "2a", 0, 0, 0.3316], ["V", "2a", 0, 0, 0.6664], ["O", "4c", 0.1848, 0.1848, 0.8247], ["O", "4c", 0.1958, 0.1958, 0.512], ["O", "4c", 0.2062, 0.2062, 0.1607]], "relaxed_in": "r²SCAN+U (U = 1 eV on Cr and 1 eV on V)", "starting_structure": "a calculated one from the Alexandria database"}, "values": {"infrared_active_lines": 22, "strongest_line_cm-1": 255, "its_intensity_km_per_mol": 3403, "total_intensity_km_per_mol": 15392, "highest_polar_longitudinal_frequency_cm-1": 781, "lines": [{"frequency_cm-1": 75, "symmetry": "E (⊥ c)", "relative_intensity": 0, "raman_active": true, "kinetic_energy": "Sn 61%, V 33%"}, {"frequency_cm-1": 134, "symmetry": "B1", "relative_intensity": null, "raman_active": true, "kinetic_energy": "O 100%"}, {"frequency_cm-1": 165, "symmetry": "E (⊥ c)", "relative_intensity": 8, "raman_active": true, "kinetic_energy": "Cr 46%, O 20%, Sn 18%"}, {"frequency_cm-1": 174, "symmetry": "B2", "relative_intensity": null, "raman_active": true, "kinetic_energy": "Sn 68%"}, {"frequency_cm-1": 213, "symmetry": "E (⊥ c)", "relative_intensity": 33, "raman_active": true, "kinetic_energy": "O 45%, Sn 44%"}, {"frequency_cm-1": 227, "symmetry": "A2", "relative_intensity": null, "raman_active": false, "kinetic_energy": "O 100%"}, {"frequency_cm-1": 255, "symmetry": "E (⊥ c)", "relative_intensity": 100, "raman_active": true, "kinetic_energy": "V 62%, O 23%", "motion": "stretches V–O"}, {"frequency_cm-1": 256, "symmetry": "A2", "relative_intensity": null, "raman_active": false, "kinetic_energy": "O 100%"}, {"frequency_cm-1": 283, "symmetry": "E (⊥ c)", "relative_intensity": 24, "raman_active": true, "kinetic_energy": "O 75%"}, {"frequency_cm-1": 300, "symmetry": "B2", "relative_intensity": null, "raman_active": true, "kinetic_energy": "V 42%, O 23%, Cr 18%"}, {"frequency_cm-1": 301, "symmetry": "A1 (∥ c)", "relative_intensity": 65, "raman_active": true, "kinetic_energy": "Sn 42%, O 39%, Cr 15%"}, {"frequency_cm-1": 320, "symmetry": "E (⊥ c)", "relative_intensity": 0, "raman_active": true, "kinetic_energy": "O 72%, Cr 16%"}, {"frequency_cm-1": 323, "symmetry": "A1 (∥ c)", "relative_intensity": 67, "raman_active": true, "kinetic_energy": "V 64%, Sn 16%", "motion": "stretches V–O"}, {"frequency_cm-1": 327, "symmetry": "B2", "relative_intensity": null, "raman_active": true, "kinetic_energy": "Cr 47%, O 27%, V 23%"}, {"frequency_cm-1": 329, "symmetry": "E (⊥ c)", "relative_intensity": 13, "raman_active": true, "kinetic_energy": "O 50%, Cr 45%"}, {"frequency_cm-1": 348, "symmetry": "B1", "relative_intensity": null, "raman_active": true, "kinetic_energy": "O 100%"}, {"frequency_cm-1": 365, "symmetry": "E (⊥ c)", "relative_intensity": 0, "raman_active": true, "kinetic_energy": "V 40%, Cr 29%, O 18%"}, {"frequency_cm-1": 408, "symmetry": "B1", "relative_intensity": null, "raman_active": true, "kinetic_energy": "O 100%"}, {"frequency_cm-1": 412, "symmetry": "A1 (∥ c)", "relative_intensity": 29, "raman_active": true, "kinetic_energy": "Cr 61%, O 23%", "motion": "stretches Cr–O"}, {"frequency_cm-1": 419, "symmetry": "E (⊥ c)", "relative_intensity": 4, "raman_active": true, "kinetic_energy": "O 94%", "motion": "stretches V–O"}, {"frequency_cm-1": 431, "symmetry": "A2", "relative_intensity": null, "raman_active": false, "kinetic_energy": "O 100%"}, {"frequency_cm-1": 443, "symmetry": "E (⊥ c)", "relative_intensity": 0, "raman_active": true, "kinetic_energy": "O 94%"}, {"frequency_cm-1": 487, "symmetry": "B2", "relative_intensity": null, "raman_active": true, "kinetic_energy": "O 94%", "motion": "stretches Cr–O"}, {"frequency_cm-1": 502, "symmetry": "E (⊥ c)", "relative_intensity": 16, "raman_active": true, "kinetic_energy": "O 96%", "motion": "stretches Cr–O"}, {"frequency_cm-1": 517, "symmetry": "E (⊥ c)", "relative_intensity": 35, "raman_active": true, "kinetic_energy": "O 93%", "motion": "stretches Cr–O"}, {"frequency_cm-1": 539, "symmetry": "A1 (∥ c)", "relative_intensity": 0, "raman_active": true, "kinetic_energy": "O 98%", "motion": "stretches Cr–O"}, {"frequency_cm-1": 547, "symmetry": "E (⊥ c)", "relative_intensity": 13, "raman_active": true, "kinetic_energy": "O 94%"}, {"frequency_cm-1": 563, "symmetry": "A1 (∥ c)", "relative_intensity": 0, "raman_active": true, "kinetic_energy": "O 98%"}, {"frequency_cm-1": 574, "symmetry": "B2", "relative_intensity": null, "raman_active": true, "kinetic_energy": "O 92%", "motion": "stretches Cr–O"}, {"frequency_cm-1": 590, "symmetry": "E (⊥ c)", "relative_intensity": 37, "raman_active": true, "kinetic_energy": "O 92%"}, {"frequency_cm-1": 594, "symmetry": "B2", "relative_intensity": null, "raman_active": true, "kinetic_energy": "O 95%", "motion": "stretches V–O"}, {"frequency_cm-1": 604, "symmetry": "A1 (∥ c)", "relative_intensity": 0, "raman_active": true, "kinetic_energy": "O 99%"}, {"frequency_cm-1": 653, "symmetry": "B2", "relative_intensity": null, "raman_active": true, "kinetic_energy": "O 84%", "motion": "stretches Cr–O"}, {"frequency_cm-1": 672, "symmetry": "A1 (∥ c)", "relative_intensity": 3, "raman_active": true, "kinetic_energy": "O 98%", "motion": "stretches Cr–O"}, {"frequency_cm-1": 711, "symmetry": "B2", "relative_intensity": null, "raman_active": true, "kinetic_energy": "O 80%, V 17%", "motion": "stretches V–O"}, {"frequency_cm-1": 764, "symmetry": "A1 (∥ c)", "relative_intensity": 0, "raman_active": true, "kinetic_energy": "O 100%", "motion": "stretches V–O"}, {"frequency_cm-1": 789, "symmetry": "B2", "relative_intensity": null, "raman_active": true, "kinetic_energy": "O 96%", "motion": "stretches V–O"}]}, "ground_state": {"method": "r²SCAN+U", "program": "dft", "energy_above_hull_meV_per_atom": 92, "magnetic_order": "antiferromagnetic"}, "notes_on_the_results": {"notes": ["The Born charges, as means over directions and each element's atoms, are 3.53 for Cr, 4.94 for Sn, 7.83 for V and −2.72 for O. A line's dipole needn't follow from the mean Born charges, since their principal values run from 2.55 to 4.19 for Cr and from −4.84 to −1.15 for O."]}, "run_times": {"this_property": ["r²SCAN+U finite-difference Γ-point phonons with their ground state (36 atoms, 147 k-points, spin-polarised): 21 min on 16 vCPUs (AMD EPYC).", "r²SCAN+U single point with Berry-phase polarisation, 22 runs (36 atoms, 6×6×6 k-mesh, spin-polarised): 36 s to 3.9 min each on 16 vCPUs (AMD EPYC), summing to 50 min.", "HSE06 single point (36 atoms, 32 k-points, spin-polarised): 1.7 min on 16 vCPUs (AMD EPYC).", "HSE06 DFPT permittivity and Born charges with their ground state (36 atoms, 32 k-points, further k-points of its own for the field's response, spin-polarised): 9.3 min on 32 vCPUs (AMD EPYC).", "Together these used 24 vCPU-hours."]}}